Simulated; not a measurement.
{"series": "Capture at the levels of C_i in wurtzite AlN", "what_changes": "the charge", "about": "These values are gathered from the members' own records, and the series may have further members that aren't given here. A pair of members is compared in the methods that have both. The methods disagree on it if two put it in opposite orders, each by more than any stated margin, and it's otherwise too close to tell if one is within that margin. Signs are counted likewise. A percentage is null where the mean size is within the margin. Agreement between methods doesn't show that they're right.", "quantities": [{"quantity": "the level above the valence band, in eV", "methods_and_checks": ["DFT, in supercells of 120 to 224 sites, with the screened hybrid HSE06, r²SCAN with 1/ε∞ of exact exchange (DD-r²SCAN), the middle-range hybrid HISS and plain r²SCAN. Each has its own band edges and its own curves, along the line between the two charges' minima. A small v is a vacancy. HSE06's levels passed their lab check, missing 55 measured ones, mostly in Si, Ge and GaN, by 0.13 eV on average (10% of the gap), while HISS's and r²SCAN's failed it. HSE06's differences within a host missed by 0.14 eV, nearly their own mean size, its only three in oxides were about 0.4 eV too shallow, and no gate oxide or silicon nitride was checked."], "members": [{"member": "(+4/+3)", "note": "+3 is never the stable charge. Its own record has further notes.", "HSE06": 1.21, "DD-r²SCAN": 1.62, "HISS": 1.66, "r²SCAN": 0.55}, {"member": "(+2/+1)", "note": "Its own record has further notes.", "HSE06": 2.11, "DD-r²SCAN": 2.52, "HISS": 2.53, "r²SCAN": 1.48}, {"member": "(+1/0)", "note": "Its own record has further notes.", "HSE06": 2.82, "DD-r²SCAN": 3.23, "HISS": 3.26, "r²SCAN": 2.22}, {"member": "(0/-1)", "note": "Its own record has further notes.", "HSE06": 3.59, "DD-r²SCAN": 4.16, "HISS": 4.1, "r²SCAN": 3.08}], "agreement": {"margin": 0.03, "all methods": {"on_each_member's_sign": {"agree": 4, "disagree": 0}, "on_each_pair's_order": {"agree": 6, "disagree": 0}}, "DD-r²SCAN against HSE06": {"on_each_member's_sign": {"agree": 4, "disagree": 0}, "on_each_pair's_order": {"agree": 6, "disagree": 0}, "mean_difference": 0.45, "mean_absolute_difference_as_percent_of_the_mean_size": 18.5, "mean_absolute_difference_in_changes_between_members_as_percent_of_their_mean_size": 6.1}, "HISS against HSE06": {"on_each_member's_sign": {"agree": 4, "disagree": 0}, "on_each_pair's_order": {"agree": 6, "disagree": 0}, "mean_difference": 0.455, "mean_absolute_difference_as_percent_of_the_mean_size": 18.7, "mean_absolute_difference_in_changes_between_members_as_percent_of_their_mean_size": 3.6}, "r²SCAN against HSE06": {"on_each_member's_sign": {"agree": 4, "disagree": 0}, "on_each_pair's_order": {"agree": 6, "disagree": 0}, "mean_difference": -0.6, "mean_absolute_difference_as_percent_of_the_mean_size": 24.7, "mean_absolute_difference_in_changes_between_members_as_percent_of_their_mean_size": 6.1}}}, {"quantity": "the mean of the two charges' relaxation energies, in eV", "methods_and_checks": ["DFT, in supercells of 120 to 224 sites, with the screened hybrid HSE06, r²SCAN with 1/ε∞ of exact exchange (DD-r²SCAN), the middle-range hybrid HISS and plain r²SCAN. Each has its own band edges and its own curves, along the line between the two charges' minima. A small v is a vacancy. These missed their lab check: 20 in HSE06, mostly in GaN, were too large by 0.17 eV on average (53% of their mean), as an offset and not a factor, though changes within a host were good to 28%."], "members": [{"member": "(+4/+3)", "note": "+3 is never the stable charge. Its own record has further notes.", "HSE06": 1.35, "DD-r²SCAN": 1.44, "HISS": 1.48, "r²SCAN": 1.3}, {"member": "(+2/+1)", "note": "Its own record has further notes.", "HSE06": 1.43, "DD-r²SCAN": 1.51, "HISS": 1.6, "r²SCAN": 1.3}, {"member": "(+1/0)", "note": "Its own record has further notes.", "HSE06": 1.07, "DD-r²SCAN": 1.11, "HISS": 1.14, "r²SCAN": 1.02}, {"member": "(0/-1)", "note": "Its own record has further notes.", "HSE06": 1.12, "DD-r²SCAN": 1.19, "HISS": 1.22, "r²SCAN": 1.08}], "agreement": {"margin": 0.03, "all methods": {"on_each_member's_sign": {"agree": 4, "disagree": 0}, "on_each_pair's_order": {"agree": 5, "disagree": 0}}, "DD-r²SCAN against HSE06": {"on_each_member's_sign": {"agree": 4, "disagree": 0}, "on_each_pair's_order": {"agree": 6, "disagree": 0}, "mean_difference": 0.07, "mean_absolute_difference_as_percent_of_the_mean_size": 5.6, "mean_absolute_difference_in_changes_between_members_as_percent_of_their_mean_size": 12.2}, "HISS against HSE06": {"on_each_member's_sign": {"agree": 4, "disagree": 0}, "on_each_pair's_order": {"agree": 6, "disagree": 0}, "mean_difference": 0.117, "mean_absolute_difference_as_percent_of_the_mean_size": 9.5, "mean_absolute_difference_in_changes_between_members_as_percent_of_their_mean_size": 25.2}, "r²SCAN against HSE06": {"on_each_member's_sign": {"agree": 4, "disagree": 0}, "on_each_pair's_order": {"agree": 5, "disagree": 0}, "mean_difference": -0.0675, "mean_absolute_difference_as_percent_of_the_mean_size": 5.4, "mean_absolute_difference_in_changes_between_members_as_percent_of_their_mean_size": 20.6}}}, {"quantity": "the classical barrier to capturing an electron, in eV, where the level is in the gap and the curves give one under 2.5", "methods_and_checks": ["DFT, in supercells of 120 to 224 sites, with the screened hybrid HSE06, r²SCAN with 1/ε∞ of exact exchange (DD-r²SCAN), the middle-range hybrid HISS and plain r²SCAN. Each has its own band edges and its own curves, along the line between the two charges' minima. A small v is a vacancy. These missed their lab check: half of 16 in HSE06 were 0.12 to 2.3 eV where the measured activation energy is under 0.09, so a high one doesn't show that the real capture is slow."], "members": [{"member": "(+4/+3)", "note": "+3 is never the stable charge. Its own record has further notes. HSE06's is not found, as the level stops moving."}, {"member": "(+2/+1)", "note": "Its own record has further notes. HSE06's is not found, as the level stops moving."}, {"member": "(+1/0)", "note": "Its own record has further notes.", "HSE06": 1.58, "HISS": 2.21, "r²SCAN": 1.58}, {"member": "(0/-1)", "note": "Its own record has further notes.", "HSE06": 0.17, "DD-r²SCAN": 0.37, "HISS": 0.37, "r²SCAN": 0.11}], "agreement": {"margin": 0.03, "all methods": {"on_each_member's_sign": {"disagree": 0}, "on_each_pair's_order": {"disagree": 0}}, "HISS against HSE06": {"on_each_member's_sign": {"disagree": 0}, "on_each_pair's_order": {"disagree": 0}, "mean_difference": 0.415, "mean_absolute_difference_as_percent_of_the_mean_size": 47.4, "mean_absolute_difference_in_changes_between_members_as_percent_of_their_mean_size": 30.5}, "r²SCAN against HSE06": {"on_each_member's_sign": {"disagree": 0}, "on_each_pair's_order": {"disagree": 0}, "mean_difference": -0.03, "mean_absolute_difference_as_percent_of_the_mean_size": 3.4, "mean_absolute_difference_in_changes_between_members_as_percent_of_their_mean_size": 4.3}}}, {"quantity": "the classical barrier to capturing a hole, in eV, where the level is in the gap and the curves give one under 2.5", "methods_and_checks": ["DFT, in supercells of 120 to 224 sites, with the screened hybrid HSE06, r²SCAN with 1/ε∞ of exact exchange (DD-r²SCAN), the middle-range hybrid HISS and plain r²SCAN. Each has its own band edges and its own curves, along the line between the two charges' minima. A small v is a vacancy. These missed their lab check: half of 16 in HSE06 were 0.12 to 2.3 eV where the measured activation energy is under 0.09, so a high one doesn't show that the real capture is slow."], "members": [{"member": "(+4/+3)", "note": "+3 is never the stable charge. Its own record has further notes.", "HSE06": 0.01, "DD-r²SCAN": 0.0, "HISS": 0.0, "r²SCAN": 0.13}, {"member": "(+2/+1)", "note": "Its own record has further notes. HSE06's is 0.4 to over 2.5, by where the extension begins."}, {"member": "(+1/0)", "note": "Its own record has further notes. HSE06's, DD-r²SCAN's and r²SCAN's rest on an extended curve.", "HSE06": 0.75, "DD-r²SCAN": 1.13, "HISS": 1.04, "r²SCAN": 0.39}, {"member": "(0/-1)", "note": "Its own record has further notes. HSE06's is over 2.5.", "r²SCAN": 1.95}], "agreement": {"margin": 0.03, "all methods": {"on_each_member's_sign": {"disagree": 0}, "on_each_pair's_order": {"disagree": 0}}, "HSE06 against r²SCAN": {"on_each_member's_sign": {"disagree": 0}, "on_each_pair's_order": {"disagree": 0}, "mean_difference": 0.12, "mean_absolute_difference_as_percent_of_the_mean_size": 92.3, "mean_absolute_difference_in_changes_between_members_as_percent_of_their_mean_size": 184.6}, "DD-r²SCAN against r²SCAN": {"on_each_member's_sign": {"disagree": 0}, "on_each_pair's_order": {"disagree": 0}, "mean_difference": 0.305, "mean_absolute_difference_as_percent_of_the_mean_size": 167.3, "mean_absolute_difference_in_changes_between_members_as_percent_of_their_mean_size": 334.6}, "HISS against r²SCAN": {"on_each_member's_sign": {"disagree": 0}, "on_each_pair's_order": {"disagree": 0}, "mean_difference": 0.26, "mean_absolute_difference_as_percent_of_the_mean_size": 150.0, "mean_absolute_difference_in_changes_between_members_as_percent_of_their_mean_size": 300.0}}}]}